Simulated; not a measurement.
{"formula": "Nb2Mn3Ni", "space_group": "P6_3/mmc", "property": "relaxed structure and formation energy", "method": {"name": "r²SCAN", "program": "dft", "known_error": "On magnetic metals in our tests, it missed measured formation enthalpies by 0.08 eV per atom and volumes by 2% on average. Its competing phases and elements may have used any of our builds. Put on one zero, their energies agreed within 0.13 meV per atom in nine of ten, but about one magnetic run in fifty ended in another state."}, "notes": ["A learned potential took the relaxation's first steps, and DFT finished it. No distortion of lower symmetry was looked for, except any that an order of spins or orbitals brings, so the crystal may be unstable against one.", "In our tests the cohesive energies of 22 transition metals missed by 0.4 eV per atom on average, and a compound carries its elements' errors in proportion.", "The states at the Fermi level are averaged over about 0.1 eV.", "The formation energy is relative to bcc Nb, antiferromagnetic δ-Mn (lower in r²SCAN than its usual form) and ferromagnetic fcc Ni.", "Our list of phases has no other structure of this formula, so none was compared.", "r²SCAN can give a metal moments that are too large, or that the real one lacks, and can choose the wrong order."], "caution": "Some of these results are doubtful; see the notes after them.", "structure": {"cell": {"a": 4.987, "c": 7.927}, "sites": [["Nb", "4f", "1/3", "2/3", 0.0658], ["Mn", "6h", 0.8293, 0.6586, 0.25], ["Ni", "2a", 0, 0, 0]], "relaxed_in": "r²SCAN", "before_relaxation": {"source": "a calculated one from the Alexandria database", "space_group": "P6_3/mmc", "cell": {"a": 4.738, "c": 8.108}, "sites": [["Nb", "4f", "1/3", "2/3", 0.0677], ["Mn", "6h", 0.8284, 0.6568, 0.25], ["Ni", "2a", 0, 0, 0]]}}, "values": {"formation_energy_eV_per_atom": -0.094, "energy_above_hull_meV_per_atom": 31, "cohesive_energy_eV_per_atom": 4.63, "band_gap_eV": 0.0, "states_at_fermi_level_per_eV_per_atom": 0.95, "unenhanced_sommerfeld_coefficient_mJ_per_K2_per_mol_of_atoms": 2.23, "density_g_per_cm3": 7.96, "volume_Å3_per_atom": 14.23, "magnetic_order": "antiferromagnetic", "kind_of_order_is_decided_in_this_method": true, "net_moment_μB_per_formula_unit": 0.0, "dimensions_of_bonding": 3, "is_polar": false, "nearest_neighbours_Å": {"Mn–Mn": 2.43, "Mn–Ni": 2.47, "Nb–Mn": 2.87}, "neighbours": {"Nb": "9 Mn (3 at 2.87 and 6 at 2.89 Å), 4 Nb (1 at 2.92 and 3 at 3.06 Å) and 3 Ni at 2.93 Å", "Mn": "4 Mn (2 at 2.43 and 2 at 2.55 Å), 2 Ni at 2.47 Å and 6 Nb (2 at 2.87 and 4 at 2.89 Å) [icosahedron]", "Ni": "6 Mn at 2.47 Å and 6 Nb at 2.93 Å [icosahedron]"}, "shortest_distances_of_other_pairs_Å": {"Ni–Ni": 3.96}, "lowest_mixture_of_other_formulas": [{"formula": "NbMn2", "space_group": "P6_3/mmc", "share_of_atoms": 0.6, "formation_energy_eV_per_atom": -0.055, "structure_is_from": "the Materials Project"}, {"formula": "MnNi", "space_group": "Pm-3m", "share_of_atoms": 0.2, "formation_energy_eV_per_atom": -0.292, "structure_is_from": "the Materials Project"}, {"formula": "Nb2Ni", "space_group": "I4/mcm", "share_of_atoms": 0.2, "formation_energy_eV_per_atom": -0.169, "structure_is_by_analogy": true}], "energy_above_that_mixture_meV_per_atom": 31}, "notes_on_the_results": {"notes": ["The hull is built from a list of measured and predicted phases of these elements, in the same method. Most of those were relaxed by a learned potential and then loosely by DFT, which in a few left the potential's cell as it was. Where a further search of such a phase's structure and magnetic order ended lower and lowers the hull, that result counts.", "In its magnetic order, a distortion strains the crystal by up to 1.3% and shifts atoms by up to 0.08 Å, which is averaged out in the structure that is given."]}, "run_times": {"relaxation_and_ground_state": ["The learned potential PET-OMat, first guess at the structure, which DFT may not use (12 atoms): 11 s on 4 vCPUs (AMD EPYC).", "r²SCAN single point, 2 runs (12 atoms, spin-polarised): 16 s (75 k-points) and 47 s (320 k-points, light settings) on 4 vCPUs (Intel Xeon 6975P-C).", "r²SCAN relaxation, 2 runs (12 atoms, 320 k-points, spin-polarised): 7 s (2 steps) and 12 s (5 steps) on 16 vCPUs (AMD EPYC).", "r²SCAN relaxation, 8 runs (spin-polarised): from 53 s (12 atoms, 320 k-points, 8 steps) to 3.9 min (24 atoms, 128 k-points, 7 steps) on 4 vCPUs, summing to 17 min.", "r²SCAN single point, 21 runs (spin-polarised): from 22 s (12 atoms, 384 k-points, light settings) to 3.4 min (24 atoms, 350 k-points) on 4 vCPUs, summing to 28 min.", "r²SCAN single point, 3 runs (spin-polarised, light settings): from 18 s (12 atoms, 320 k-points) to 42 s (24 atoms, 160 k-points) on 16 vCPUs, summing to 81 s.", "r²SCAN single point (24 atoms, 160 k-points, spin-polarised, light settings): 3 s on one H100 GPU.", "r²SCAN single point with band energies (24 atoms, 350 k-points, bands at 137 k-points, spin-polarised): 5 s on one H100 GPU.", "Together these used 3.5 vCPU-hours and 8 s of an H100."]}}